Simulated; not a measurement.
{"formula": "ScTiPd2", "space_group": "Fm-3m", "property": "plasma frequency and Fermi velocity", "method": {"name": "r²SCAN", "program": "The DFT code and BoltzTraP2 26.3.1", "known_error": "In our tests on 28 metals, its plasma frequencies missed the measured ones by 13% in the median and were mostly too high, most of all in the magnets Fe and FeSn, at 1.7 and 2.6 times the measured."}, "notes": ["BoltzTraP2 interpolated the bands from 2891 irreducible k-points. The sums over the Fermi surface are at 300 K, without spin–orbit coupling, averaged over magnetic domains. The plasma frequency is Drude's, unscreened. All electrons are taken to have one mean free path λ, which isn't calculated. Correlations that make electrons heavier are left out.", "These are the figures of the magnetic order that is given, and can change much with that order."], "caution": "The crystal's structure or ground state is in some doubt; see the notes after the results.", "structure": {"cell": {"a": 6.453}, "sites": [["Sc", "4a", 0, 0, 0], ["Ti", "4b", 0.5, 0.5, 0.5], ["Pd", "8c", 0.25, 0.25, 0.25]], "relaxed_in": "r²SCAN", "starting_structure": "a calculated one from the Alexandria database"}, "values": {"plasma_frequency_eV": 3.72, "rms_fermi_velocity_1e5_m_per_s": 3.17, "resistivity_times_mean_free_path_1e-16_ohm_m2": 12.1}, "ground_state": {"method": "r²SCAN", "program": "dft", "energy_above_hull_meV_per_atom": 92, "magnetic_order": "antiferromagnetic"}, "notes_on_the_results": {"notes": ["On their own k-mesh, these sums have 0.89 states per eV and atom at the Fermi level.", "The remaining notes are on the crystal's structure and ground state.", "DFT often gives a metal weak moments that the real one lacks, so this one's may not be real.", "In its magnetic order, a distortion strains the crystal by up to 0.6%, which is averaged out in the structure that is given."]}, "run_times": {"this_property": ["r²SCAN single point with band energies, 14 runs (8 atoms, 1,728 k-points, spin-polarised): from 41 s (bands at 58 k-points) to 85 s (bands at 578 k-points) on 16 vCPUs (Intel Xeon), summing to 14 min.", "BoltzTraP2, band interpolation and Boltzmann transport, 5 runs (8 atoms): from 7 s (14 bands, 58 irreducible k-points) to 59 s (16 bands, 2,891 irreducible k-points) on 4 vCPUs (Intel Xeon), summing to 1.7 min.", "Together these used 3.7 vCPU-hours."]}}